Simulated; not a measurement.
{"material": "amorphous Hf₆₃Ta₃₇ oxide", "family": "amorphous high-κ oxides", "design": {"base": "Hf", "second": "Ta", "second_percent": 37, "third": null, "third_percent": 0, "fourth": null, "fourth_percent": 0, "nitrogen": 0}, "nominal_atomic_percent": {"Hf": 19.78, "O": 68.6, "Ta": 11.62}, "method": "The learned potential PET-MAD-S 1.6 cooled 6 melts of about 102 atoms (starting temperature 4400 to 4500 K) at 97 to 99 K/ps, with its pressure corrected to DFT's, to 45% of their starting temperature, and then to 300 K in a few ps. r²SCAN+rVV10 then relaxed each glass's atoms and volume at 0 K. Springs kept the hot anions from pairing. So fast a quench leaves more disorder than a real glass has, and the composition may really crystallise or unmix. VASP then calculated the cells in r²SCAN+rVV10 at one k-point, without spin. A cell counts as relaxed if no force is over 0.15 eV/Å. A learned potential proposes how the ions follow a strain or a field, and directions in which it slides are pinned. That can leave one cell's modulus a fifth too high. The moduli are Voigt's averages, an upper bound. Neighbours are counted within 1.32 times the cation's usual distance to its three nearest anions, and their means are over the cations. The mean bond length averages each kind of bond's median. The formation energy is from the elements' crystals and molecules, whose runs had their own cutoff and k-meshes, with no correction. The electrons' responses are plain r²SCAN's. The spectrum is of independent electrons on a finer mesh, with the empty bands raised by HSE06's shift. Tauc's line is fitted where α is 30,000 to 200,000 per cm, and no gap is given where it ends well below the cells' lowest transitions. The index is at 633 nm, from ε∞ in a finite field, with that spectrum's dispersion.", "check_against_measurements": {"summary": "Against measurements on dense films and bulk glasses of oxides and oxynitrides, this method's mean error, and its root-mean-square error in a change, were: density 1% low and 5% (45 cases); Young's modulus 18% low and 21% (29 cases); index 1% high and 3% (34 cases); dielectric constant κ 3% low and 37% (76 cases); Tauc gap 13% low and 23% (31 cases, and 1 with no value). Over amorphous materials of all sorts, they were 1% high and 2% for 50 bond lengths, and 1% high and 13% for 53 coordination numbers. No formation energy or thermal conductivity was compared.", "properties": {"density": {"bar": "met", "least_change_taken_as_resolved": "12%"}, "Young's modulus": {"bar": "missed, with an error in a change of 21% (23% among films), against a bar of 11% and 64% for predicting no change", "least_change_taken_as_resolved": "26%"}, "refractive index": {"bar": "missed, with an error in a change of 4.1% among films, against a bar of 3.5% and 19% for predicting no change", "least_change_taken_as_resolved": "7%"}, "dielectric constant κ": {"bar": "missed, with an error in a change of 37% (45% among films), against a bar of 15% and 90% for predicting no change", "least_change_taken_as_resolved": "57%"}, "Tauc gap": {"bar": "missed, with an error in a change of 23%, against a bar of 9% and 39% for predicting no change", "least_change_taken_as_resolved": "26%"}, "mean bond length": {"bar": "missed, with an error in a change of 2.7% among films, against a bar of 2% and 22% for predicting no change", "least_change_taken_as_resolved": "4%"}, "mean coordination number": {"bar": "missed, with an error in a change of 13% (15% among films), against a bar of 10% and 69% for predicting no change", "least_change_taken_as_resolved": "17%"}}}, "density_g_per_cm3": {"mean": 8.937, "standard_error": 0.129, "cells": 6}, "youngs_modulus_gpa": {"mean": 136.321, "standard_error": 9.666, "cells": 6}, "refractive_index": {"mean": 2.139, "standard_error": 0.016, "cells": 4}, "static_dielectric_constant": {"mean": 20.059, "standard_error": 0.596, "cells": 4}, "tauc_gap_ev": {"mean": 4.712, "standard_error": 0.059, "cells": 4}, "mean_coordination": {"mean": 6.286, "standard_error": 0.072, "cells": 6}, "mean_bond_length_angstrom": {"mean": 2.065, "standard_error": 0.004, "cells": 6}, "formation_energy_ev_per_atom": {"mean": -3.452, "standard_error": 0.007, "cells": 6}, "reuss_lower_bound_on_youngs_modulus_gpa": 124.588, "neighbours": {"Hf": {"O": {"number": 6.55, "median_distance_angstrom": 2.111}}, "O": {"Hf": {"number": 1.871, "median_distance_angstrom": 2.111}, "Ta": {"number": 1.002, "median_distance_angstrom": 1.979}}, "Ta": {"O": {"number": 5.847, "median_distance_angstrom": 1.979}}}, "spectrum": {"note": "Near and below the gap it includes the defect states that so fast a quench leaves.", "photon_energy_ev": [3.7, 4.2, 4.7, 5.2, 5.7, 6.2, 6.7, 7.2, 7.7], "epsilon_2": [0.0, 0.0, 0.019, 0.339, 1.155, 2.509, 3.97, 4.826, 5.203]}, "notes_on_the_results": {"remarks": ["HSE06's highest filled and lowest empty levels at Γ, which may be a defect's, lie 4.84, 4.78, 4.79, 4.52 eV apart in the cells. It puts the six levels on each side of the gap 1.08 eV further apart, on average, than r²SCAN does.", "Tauc's line is fitted to the cells' mean r²SCAN spectrum of independent electrons, raised by that much, where α is 30,000 to 200,000 cm⁻¹. α first reaches 10,000 cm⁻¹ at 5.00 eV and 100,000 cm⁻¹ at 5.60 eV.", "The cells' own indices are 2.143, 2.094, 2.148, 2.170, and those cells' mean density is 9.072 g/cm³."]}, "run_times": ["melt and quench on the learned potential PET-MAD-S 1.6 (with VASP's single points, to correct its pressure), 3 runs (102 atoms): 7,140 to 12,522 s each on 4 vCPUs (AMD EPYC).", "r²SCAN+rVV10 relaxation in VASP, 6 runs (102 atoms): 361 to 688 s each on 16 vCPUs (AMD EPYC, Intel Xeon).", "r²SCAN response to a field in VASP, 4 runs (102 atoms): 1,152 to 4,706 s each on 16 vCPUs (AMD EPYC, Intel Xeon).", "r²SCAN+rVV10 force constants in VASP, 4 runs (102 atoms): 491 to 785 s each on 16 vCPUs (AMD EPYC, Intel Xeon).", "r²SCAN+rVV10 elastic constants in VASP, 6 runs (102 atoms): 1,075 to 1,514 s each on 16 vCPUs (AMD EPYC, Intel Xeon).", "HSE06 levels in VASP, 4 runs (102 atoms): 180 to 518 s each on 16 vCPUs (AMD EPYC, Intel Xeon).", "r²SCAN optical spectrum in VASP, 4 runs (102 atoms): 458 to 1,130 s each on 16 vCPUs (AMD EPYC, Intel Xeon).", "melt and quench on the learned potential PET-MAD-S 1.6, 3 runs (102 atoms): 5,418 to 5,987 s each on 4 vCPUs (Intel Xeon)."]}